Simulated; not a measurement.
{"title": "Self-diffusion of Ru in CsCl-type RuSi, by Ru vacancies", "series": ["Guests in CsCl-type RuSi, on the Ru site"], "method": "Plane-wave PAW DFT in our DFT code, in a neutral periodic cell of the ideal crystal, of fixed size, at 0 K, with no zero-point energy or spin–orbit coupling. The learned potential PET-OMat-S 1.0 proposed starting structures, and gives none of the values. r²SCAN relaxed them with quicker settings: a 2×2×2 k-mesh, a smearing of 0.2 eV, coarser grids, larger cores for a host's late metals, and plane waves that fade out around 390 eV. r²SCAN's energies are single points at those structures, on a 6×6×6 mesh (interpolated from a coarser one) with that cutoff at 450 eV and a search for lower electronic and magnetic states, and are extrapolated from a smearing of 0.1 eV to none. PBEsol, RPBE and optB86b-vdW gave single points on the coarse mesh, with spin only where r²SCAN has moments and with those structures stretched to each one's own lattice, and take r²SCAN's correction for the mesh.", "search": "The potential found 5 forms and tried 32 paths between them. r²SCAN then made 6 relaxations, screened the saddles that could matter by single points, and made 2 climbing-image elastic bands, from bent starts. No saddle's vibrations were calculated. The search allows one vacancy, within 5.3 Å of the guest, and at most one host atom on a wrong site, so it leaves out clusters of vacancies. This is diffusion through the perfect lattice, while in a real film grain boundaries are often much faster.", "definitions": "The guest is one marked atom of the host's. The migration barrier is the highest saddle of the lowest path found on which the guest can travel without end, over the defect's lowest form. The activation energy also has the cost of making the vacancy. A removed host atom goes to a reservoir at either of two limits. Each is where the host meets that pure element (hexagonal close-packed Ru; diamond-cubic Si) or, if that comes first, where the other element's vacancies cost nothing. Each method has its own limits, which are named as in r²SCAN. These are outer bounds, which ignore antisites, the host's other compounds and any that the guest would form. A relaxation volume is by how much the defect would swell a free crystal, and directions are on the conventional cell's three axes.", "known_errors": "Against measurements, the main method's activation energies with equilibrium vacancies, taken at a pure element's chemical potential or midway between the two and not at these records' narrower limits, were 51% off on average (2.25 eV, and at worst 101% too high, for Mo in MoSi₂) for 10 cases in TiC, ZrC, NbC, NiAl, MoSi₂, TiSi₂, CoSi₂ and TiN, and 9 were too high. That misses our mark for the values. The other functionals erred alike. The cell's size and the search's limits explain a part. The rest, which wasn't tested, is probably that real samples are off stoichiometry, and diffuse by clusters of defects or along boundaries. So diffusion in a real film may be many decades faster. The barrier wasn't checked apart from the other terms. In tests, a final mesh 1.6 times as dense moved 9 barriers by 0.01 eV on average (0.4% of their size, and 0.03 eV at most), and 21 vacancies' formation energies by 0.03 eV on average (1.4% of their size, and 0.13 eV at most). Cells of twice the size moved 14 barriers by 0.09 eV on average (3.0% of their size, and 0.39 eV at most), and 12 vacancies' formation energies by 0.07 eV on average (2.3% of their size, and 0.29 eV at most). VASP in our DFT code's place moved 7 barriers by 0.01 eV on average (0.3% of their size, and 0.02 eV at most), and 4 vacancies' formation energies by 0.01 eV on average (0.3% of their size, and 0.02 eV at most). The search can miss a lower path or form. Of 53 routes that a test searched again, twice as hard and with other potentials, 4 ended with a saddle or a resting form over 0.1 eV lower, and 2 with one that much higher, by up to 23% of the barrier. ", "host": {"name": "CsCl-type RuSi", "structure": "CsCl type", "space_group": "Pm-3m (221)", "r²SCAN lattice constants, Å": [2.914, 2.914, 2.914], "r²SCAN bulk modulus, GPa": 279, "supercell": "108 sites, at least 12.36 Å from their images", "formation energy, eV per atom": {"r²SCAN": -0.65, "PBEsol": -0.71, "RPBE": -0.6, "optB86b-vdW": -0.59}, "r²SCAN mean Bader charges, e": {"Ru": -0.78, "Si": 0.78}, "r²SCAN chemical potentials, in eV from the pure elements'": {"Si-rich": {"Ru": -1.3, "Si": 0.0}}}, "values": {"migration barrier, eV": {"r²SCAN": 4.18, "PBEsol": 3.99, "RPBE": 3.59, "optB86b-vdW": 3.75}, "vacancy's formation energy, eV": {"against pure Ru": {"r²SCAN": 1.98, "PBEsol": 2.03, "RPBE": 1.86, "optB86b-vdW": 1.89}, "Ru-rich (where Si vacancies cost nothing)": {"PBEsol": 1.52, "RPBE": 1.13, "optB86b-vdW": 1.31}, "Si-rich": {"r²SCAN": 0.68, "PBEsol": 0.6, "RPBE": 0.66, "optB86b-vdW": 0.71}}, "activation energy with equilibrium vacancies, eV": {"Ru-rich (where Si vacancies cost nothing)": {"r²SCAN": 5.13, "PBEsol": 5.51, "RPBE": 4.72, "optB86b-vdW": 5.06}, "Si-rich": {"r²SCAN": 4.86, "PBEsol": 4.59, "RPBE": 4.25, "optB86b-vdW": 4.46}}, "directions": "That barrier is for travel in all three dimensions."}, "rates": {"about": "Each is log₁₀ of a rate in s⁻¹, as ν exp(−E/kT) with that functional's energy. ν is 4.5 THz, the frequency in a sine-shaped well of the limiting hop's r²SCAN height, length and mass. That leaves out the entropy and the number of equivalent hops, which can add two or more decades, and an error of 0.1 eV is 0.75 decades at 400 °C.", "one vacancy's passages over the highest saddle": {"100 °C": {"r²SCAN": -43.7, "PBEsol": -41.2, "RPBE": -35.8, "optB86b-vdW": -38.0}, "400 °C": {"r²SCAN": -18.6, "PBEsol": -17.2, "RPBE": -14.2, "optB86b-vdW": -15.4}, "800 °C": {"r²SCAN": -7.0, "PBEsol": -6.1, "RPBE": -4.2, "optB86b-vdW": -5.0}}}, "the lowest form, in r²SCAN": {"form": "The guest is on a site of Ru, 0.0 Å from its centre. Empty site: Ru (2.9 Å from the guest).", "guest's nearest atoms' distances, Å": {"Si": [2.48, 2.48, 2.48, 2.48, 2.52, 2.52, 2.52, 2.53], "Ru": [2.91, 2.91, 2.91, 2.91, 2.92]}, "guest's Bader charge, e": -0.96, "guest's Bader volume, Å³": 15.9, "guest's moment, μB": 0.0, "relaxation volume, Å³": -5.9, "atoms around the guest (x y z from it, Å)": "Si -1.38 -1.38 1.54; Si 1.38 -1.38 1.54; Si -1.38 1.38 1.54; Si 1.38 1.38 1.54; Si 1.46 1.46 -1.45; Si 1.46 -1.46 -1.45; Si -1.46 1.46 -1.45; Si -1.46 -1.46 -1.45; Ru -2.91 0.00 0.00; Ru 0.00 -2.91 0.00; Ru 0.00 2.91 0.00; Ru 2.91 0.00 0.00; Ru 0.00 0.00 -2.92"}, "the highest saddle, in r²SCAN": {"on a hop in which": "the guest moves 2.92 Å", "guest's nearest atoms' distances, Å": {"Si": [2.3, 2.3, 2.3, 2.3]}, "guest's Bader charge, e": -0.87, "guest's Bader volume, Å³": 18.5, "guest's moment, μB": 0.0, "relaxation volume, Å³": 2.8, "atoms around the guest (x y z from it, Å)": "Si 1.63 0.00 1.62; Si -1.63 0.00 1.62; Si 1.63 0.00 -1.62; Si -1.63 0.00 -1.63; Ru 0.00 -1.45 2.86; Ru 0.00 1.45 2.86; Ru 0.00 -1.45 -2.86; Ru 0.00 1.45 -2.86; Ru 2.86 1.45 0.00; Ru 2.86 -1.45 0.00; Ru -2.86 -1.46 0.00; Ru -2.86 1.46 0.00"}, "path": {"about": "Energies here are r²SCAN's with the quicker settings, over form A, which is the lowest with the final ones. These hops can be repeated without end, and each round advances the guest by 1.68 Å along [1 -1 -1] on average.", "forms": {"A": {"energy, eV": 0.0, "form": "The guest is on a site of Ru, 0.0 Å from its centre. Empty site: Ru (2.9 Å from the guest)."}, "B": {"energy, eV": 0.0, "form": "The guest is on a site of Ru, 0.0 Å from its centre. Empty site: Ru (4.1 Å from the guest)."}}, "hops": [{"from": "A", "to": "B", "in which": "an atom of Ru moves 2.9 Å", "top, eV": 3.66}, {"from": "B", "to": "A", "in which": "an atom of Ru moves 2.9 Å", "top, eV": 3.66}, {"from": "A", "to": "A", "in which": "the guest moves 2.92 Å"}]}, "run_times": ["r²SCAN relaxation of the perfect supercell, in our DFT code (108 atoms): 90 s on 16 vCPUs (Intel Xeon).", "r²SCAN single points at the full cutoff, on the fine mesh with a search for lower electronic states, and on the coarse mesh, in our DFT code, 5 runs (107 to 108 atoms): 42 to 54 s each on one H100.", "single points in PBEsol, RPBE, optB86b-vdW, in our DFT code, 3 runs (107 to 108 atoms): 10 to 24 s each on one H100.", "relaxations of a reference crystal or molecule in each functional, in our DFT code, 6 runs (2 to 8 atoms): 6 to 13 s each on 8 vCPUs (AMD EPYC).", "a search for forms and paths with the learned potential PET-OMat-S 1.0, which only proposes structures (107 atoms): 429 s on 8 vCPUs (AMD EPYC).", "a stretch of the search for the lowest path, which is many r²SCAN relaxations and elastic bands, in our DFT code (107 atoms): 52 s on one H100.", "a search for single sites' forms with the learned potential PET-OMat-S 1.0, which only proposes structures (107 atoms): 286 s on 4 vCPUs (Intel Xeon).", "r²SCAN relaxations of one site, in our DFT code (107 atoms): 37 s on 8 vCPUs (AMD EPYC)."]}